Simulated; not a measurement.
{"formula": "KHF2", "space_group": "I4/mcm", "property": "the electronic and static permittivities, Born charges and optical vibrations at Γ", "method": {"name": "the dielectric response, starting from the crystal as relaxed in B3LYP", "program": "our DFT code", "run_in": "B3LYP", "as_run": ["Our DFT code calculated the response to a field and the vibrations at Γ by perturbation theory in B3LYP, for the relaxed crystal."], "by_quantity": ["birefringence: B3LYP, of the electrons alone, at long wavelengths; in size", "refractive index: B3LYP, of the electrons alone, at long wavelengths"], "in_general": "Perturbation theory gives the electronic permittivity and, except in most magnets, the Born charges. Where it can't take the ground state's functional, another stands in. Harmonic vibrations give the ions' part. Against measurements, r²SCAN's electronic permittivity was typically 5% off (HSE06's 2%), at worst 31% high or 66% low, and the top frequency 3%. Across 120 crystals, r²SCAN's static permittivity was typically 4% off below 20, and 21% above. Our DFT code gives the electrons' response and force constants. A repeat uses VASP. Our own scripts take slopes where runs give only forces or Berry phases, impose symmetry and sum rules, find the modes, and apply Gonze and Lee's formulas."}, "notes": ["Our DFT code calculated the response to a field and the vibrations at Γ by perturbation theory in B3LYP, for the relaxed crystal."], "values": {"electronic_permittivity": 1.81, "static_permittivity": 7.1, "refractive_index": 1.345, "birefringence": 0.024, "lowest_optical_vibration_at_Γ_in_cm⁻¹": 104, "highest_vibration_at_Γ_without_the_longitudinal_shift_in_cm⁻¹": 1343, "highest_vibration_at_Γ_with_the_longitudinal_shift_in_cm⁻¹": 1665}, "structure": {"cell": {"a": 5.714, "c": 6.883}, "sites": [["K", "4a", 0, 0, 0.25], ["H", "4d", 0, 0.5, 0], ["F", "8h", 0.1409, 0.6409, 0]], "relaxed_in": "B3LYP", "starting_structure": "a measured one from the Crystallography Open Database"}, "notes_on_the_results": {"notes": ["Electronic permittivity ε∞, with the ions held: 1.83 in the plane of a and b and 1.77 along c, with a mean of 1.81. Well below the gap and above the vibrations, the mean gives a refractive index of 1.345, and the birefringence is 0.024, with the lower index for a field along c.", "Born charges in e, as means over directions: K +1.15, H +0.93 (principal values +0.34, +0.39 and +2.06), F −1.04 (principal values −1.53, −0.83 and −0.76).", "Static permittivity, with the ions free and the cell held: 7.95 in the plane of a and b and 5.33 along c, with a mean of 7.08. Of the 5.27 that the ions add to the mean, 2.95 comes from the vibration at 126 cm⁻¹ (kinetic energy 57% F and 42% K), 1.16 from that at 136 cm⁻¹ (50% K and 49% F) and 0.48 from that at 1232 cm⁻¹ (98% H). The polar vibrations' mean frequency, weighted by what each adds and taken over inverse squares, is 142 cm⁻¹.", "Optical vibrations at Γ, without the longitudinal shift, in cm⁻¹: 104, 107 (×2), 126* (×2), 129 (×2), 130, 136*, 149, 165* (×2), 183, 641, 650, 1232* (×2), 1268*, 1316, 1343* (×2). Those marked * are infrared-active. The lowest one's kinetic energy is 97% F, and the highest one's 98% H. With the field that a long polar wave brings, the highest frequency in any direction is 1665 cm⁻¹."]}, "run_times": {"this_calculation": ["Our DFT code, B3LYP DFPT Γ-point phonons with their ground state (8 atoms, 5×5×5 k-mesh): 3.6 min on 16 vCPUs (AMD EPYC).", "Our DFT code, B3LYP single point (8 atoms, 3×3×3 k-mesh): 6 s on 16 vCPUs (Intel Xeon).", "Our DFT code, B3LYP DFPT permittivity and Born charges with their ground state (8 atoms, 3×3×3 k-mesh): 29 s on 16 vCPUs (Intel Xeon).", "Together these used 67 vCPU-minutes."]}}